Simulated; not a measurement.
{"formula": "C10H20CaN2O8S2", "space_group": "P-1", "property": "electronic permittivity and Born charges", "method": {"name": "HSE06 perturbation theory, with the ions held, on the structure from r²SCAN+rVV10", "program": "dft", "known_error": "In our tests of HSE06 on 19 crystals without moments, the electronic permittivity was typically 2% from the measured one, and at worst 35% too low, but no tested crystal was molecular or hydrogen-bonded."}, "notes": ["The indices and the reflectance, at normal incidence, hold well below the gap and above the vibrations, and the polarisability is by Clausius and Mossotti's relation. A single permittivity is a mean over directions, and the single index and the reflectance follow from the mean electronic permittivity. The principal indices are listed lowest first, and the birefringence is their spread.", "Tensors have x along a and y in the plane of a and b, and a Born tensor is that of the atom at its site's listed position, with a row for each direction of the field. An element's sites are numbered in the structure's order.", "The structure's stability wasn't tested in HSE06.", "The remaining notes are on the crystal's structure and ground state.", "The gap in r²SCAN+rVV10 is typically 20 to 30% too narrow, by our tests."], "values": {"electronic_permittivity": 2.44, "refractive_index": 1.56, "principal_refractive_indices": [1.503, 1.56, 1.625], "birefringence": 0.122, "reflectance_below_the_gap": 0.048, "electronic_polarisability_Å3_per_formula_unit": 30.0, "electronic_permittivity_tensor": [[2.38, -0.03, -0.1], [-0.03, 2.43, -0.14], [-0.1, -0.14, 2.52]], "born_charges_e": [{"site": "Ca", "mean": 2.71, "tensor": [[2.76, -0.3, -0.01], [0.11, 2.47, -0.29], [0.24, -0.07, 2.91]]}, {"site": "C1", "mean": 1.49, "tensor": [[1.03, -0.43, -0.3], [-0.75, 1.81, -0.84], [0, -1.09, 1.62]]}, {"site": "C2", "mean": 0.43, "tensor": [[0.42, 0.08, -0.21], [0.04, 0.29, -0.03], [-0.16, 0.04, 0.59]]}, {"site": "C3", "mean": 0.05, "tensor": [[0.09, 0, 0.09], [0.14, 0.02, 0.03], [-0.06, 0.11, 0.05]]}, {"site": "C4", "mean": -0.21, "tensor": [[-0.26, -0.04, 0.26], [0.1, -0.09, -0.01], [0.18, 0.08, -0.29]]}, {"site": "C5", "mean": -0.21, "tensor": [[-0.14, 0.05, -0.03], [0.04, -0.25, 0.06], [-0.06, 0.1, -0.22]]}, {"site": "O1", "mean": -1.35, "tensor": [[-1.12, 0.44, 0.03], [0.72, -1.82, 0.42], [-0.26, 0.7, -1.11]]}, {"site": "O2", "mean": -1.51, "tensor": [[-2.05, 0.03, 0.69], [-0.04, -1.03, -0.01], [0.72, 0.06, -1.46]]}, {"site": "O3", "mean": -1.54, "tensor": [[-1.69, -0.35, -0.75], [-0.3, -1.08, -0.22], [-0.84, -0.25, -1.84]]}, {"site": "O4", "mean": -1.43, "tensor": [[-1.06, 0.29, 0.05], [0.45, -2.07, -0.39], [0.11, -0.29, -1.16]]}, {"site": "N", "mean": -1.05, "tensor": [[-0.67, 0.05, 0.14], [0.08, -1.08, 0.69], [0.09, 0.55, -1.42]]}, {"site": "H1", "mean": 0.02, "tensor": [[-0.07, -0.06, -0.08], [-0.03, 0.09, 0.03], [-0.04, 0.02, 0.02]]}, {"site": "H2", "mean": 0.47, "tensor": [[0.55, -0.24, 0.07], [-0.38, 0.62, 0.02], [0.1, 0.02, 0.23]]}, {"site": "H3", "mean": 0.03, "tensor": [[0.09, 0.04, 0.06], [0.01, -0.06, -0.07], [0.03, -0.07, 0.04]]}, {"site": "H4", "mean": -0.03, "tensor": [[0.07, 0.02, 0.08], [-0.06, -0.12, -0.04], [0.08, -0.08, -0.03]]}, {"site": "H5", "mean": 0.06, "tensor": [[0.05, 0.07, -0.03], [0.02, 0.13, -0.03], [-0.05, -0.08, 0.01]]}, {"site": "H6", "mean": 0.0, "tensor": [[-0.09, 0.02, -0.04], [0.03, 0.15, 0.05], [0.05, 0.01, -0.05]]}, {"site": "H7", "mean": 0.08, "tensor": [[0.07, 0.05, 0], [0.01, 0.07, -0.01], [0.01, -0.01, 0.11]]}, {"site": "H8", "mean": 0.09, "tensor": [[0.05, -0.03, -0.01], [-0.05, 0.05, -0.03], [0.04, -0.03, 0.15]]}, {"site": "H9", "mean": 0.07, "tensor": [[0, -0.01, -0.05], [-0.03, 0.11, 0.09], [0.01, 0.1, 0.11]]}, {"site": "H10", "mean": 0.04, "tensor": [[0.15, 0, 0.03], [-0.06, -0.04, 0.02], [0.03, -0.03, 0.02]]}, {"site": "S", "mean": 3.14, "tensor": [[3.19, 0.17, -0.02], [0, 3.05, 0.42], [-0.09, 0.16, 3.17]]}]}, "structure": {"cell": {"a": 5.472, "b": 7.818, "c": 9.572, "alpha": 72.01, "beta": 84.53, "gamma": 91.06}, "sites": [["Ca", "1a", 0, 0, 0], ["C", "2i", 0.058, 0.5716, 0.1871], ["C", "2i", 0.2073, 0.598, 0.5902], ["C", "2i", 0.2098, 0.7804, 0.4721], ["C", "2i", 0.2825, 0.5694, 0.0859], ["C", "2i", 0.4556, 0.82, 0.3773], ["O", "2i", 0.0767, 0.2974, 0.8369], ["O", "2i", 0.2623, 0.9321, 0.8172], ["O", "2i", 0.3211, 0.0241, 0.1279], ["O", "2i", 0.3928, 0.1645, 0.3152], ["N", "2i", 0.0099, 0.4254, 0.3046], ["H", "2i", 0.0593, 0.7848, 0.4036], ["H", "2i", 0.1196, 0.3196, 0.3125], ["H", "2i", 0.1824, 0.8841, 0.5262], ["H", "2i", 0.2086, 0.4888, 0.5409], ["H", "2i", 0.2309, 0.5944, 0.9742], ["H", "2i", 0.3715, 0.5898, 0.6484], ["H", "2i", 0.371, 0.4422, 0.1211], ["H", "2i", 0.4122, 0.6797, 0.0812], ["H", "2i", 0.3961, 0.1782, 0.5545], ["H", "2i", 0.4954, 0.7239, 0.3171], ["S", "2i", 0.4772, 0.0355, 0.2413]], "relaxed_in": "r²SCAN+rVV10", "starting_structure": "a measured one from the Crystallography Open Database"}, "ground_state": {"method": "r²SCAN+rVV10", "program": "dft", "energy_above_hull_meV_per_atom": 114, "magnetic_order": "none"}, "notes_on_the_results": {"notes": ["Light that passes straight through the layers has indices of 1.535 and 1.625, which differ by 0.090.", "The remaining notes are on the crystal's structure and ground state.", "Its volume ends 5% smaller than in the measured structure from which it began. The calculation leaves out thermal and zero-point expansion."]}, "run_times": {"this_property": ["HSE06 single point (43 atoms, 8 k-points): 23 s on 16 vCPUs (Intel Xeon).", "HSE06 DFPT permittivity and Born charges with their ground state (43 atoms, 8 k-points, further k-points of its own for the field's response): 2.0 min on 16 vCPUs (Intel Xeon).", "Together these used 38 vCPU-minutes."]}}